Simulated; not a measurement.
{"formula": "Mg4Cu5Zn", "space_group": "P4/mmm", "property": "barrier to an atom's migration", "of": {"atom": "Cu", "mechanism": "interstitial", "path": "the easiest"}, "method": {"name": "r²SCAN in a supercell, on paths from nudged elastic bands in the learned potential PET-MAD", "program": "The DFT code, with UPET 0.3.1 and ASE 3.30 for the paths", "known_error": "For self-interstitials in our tests, plain r²SCAN was within 0.06 eV of the measured barrier in four pure metals, and 0.8 eV above it in platinum."}, "notes": ["The barrier is the least energy, above the lowest form of one isolated interstitial, at which the hops that were found join into an endless path. The energy to make the interstitial, its binding to other defects, and zero-point motion are left out.", "The supercell has 90 atoms and repeats every 9.2 Å, with the crystal's lattice held. The interstitial is neutral, since the crystal is a metal.", "The potential's own figures and the hops' lengths come from structures that the learned potential PET-MAD relaxed and DFT didn't. The potential was trained on r²SCAN.", "An element's sites are numbered in the order in which the structure lists them.", "The search follows a limited number of forms and hops, and can miss a lower path.", "Fixed settings of the search for hops, unless a run says otherwise: BFGS relaxes the defect's forms to 0.015 eV/Å or for 150 steps, whichever comes first. Each hop is first relaxed halfway along, in up to 5 of the roomiest ways past the atoms in between. Only hops that may bear on a barrier, and a few more, get a band, by one of those ways. Another way gets one only if its middle lies below that band's top, so a lower way can be missed. A band starts with 5 to 9 images between its ends, and has springs of 1 eV/Å² and the improved tangent. FIRE moves it to 0.3 eV/Å or for 25 steps, and then, with its top image climbing and looser limits for the others, to 0.04 eV/Å or for 80 steps. A band that passes a resting place is split there. A top image that hasn't settled is then moved on its own, by BFGS. A hop is given up if its ends relax to other places, if over 0.12 eV/Å is left on its top image, or if an atom jumps over 2.2 Å between images. In a larger cell BFGS relaxes each form and saddle to 0.01 eV/Å or for 110 steps, with a saddle kept from moving along its unstable mode, or along its band if none is found. It counts as lost there if its fastest atom's distance to one of its 4 nearest neighbours changes by over 0.3 Å. Any band still running 120 minutes into the search is stopped, and so is any relaxation at 180 minutes.", "Fixed settings of the denser bands in PET-MAD: up to 12 hops that still have no saddle, and may decide the easiest path or the barrier that was asked for, get such bands from two starts, and keep the lower. Those have 7 to 35 images between their ends, whatever number the run has set, and springs of 5 eV/Å². FIRE moves them whole for up to 250 steps, and only then do their top images climb, by BFGS. They are given up 220 minutes into the search, and in this potential the search's other two limits on time are 180 minutes longer than usual.", "Fixed settings of DFT's correction of a hop: it takes up to 10 quasi-Newton steps, which start from the potential's force constants and move no atom over 0.2 Å. They end once the next is predicted to change the energy by under 0.02 eV, or 0.06 after the last that is allowed, and that change is added. A saddle whose first forces reach 0.15 eV/Å (rms) is also tested by a step off it, if any step is left."], "caution": "Some of these results are doubtful; see the notes after them.", "structure": {"cell": {"a": 3.061, "c": 15.583}, "sites": [["Mg", "2g", 0, 0, 0.1029], ["Mg", "2g", 0, 0, 0.3091], ["Cu", "1c", 0.5, 0.5, 0], ["Cu", "2h", 0.5, 0.5, 0.2061], ["Cu", "2h", 0.5, 0.5, 0.4153], ["Zn", "1b", 0, 0, 0.5]], "relaxed_in": "r²SCAN", "starting_structure": "a guess, made by putting other elements into a known structure and scaling its cell"}, "values": {"barrier_eV": 0.14, "path_crosses_the_crystal": "in the ab plane", "hops_calculated_in_DFT": [{"between": "form C and form C", "length_Å": 1.17, "direction": "along ⟨110⟩", "saddle_above_the_lowest_form_eV": 0.14}, {"between": "form A and form A", "atoms_move_by_Å": [1.47, 1.12, 1.12], "saddle_above_the_lowest_form_eV": 0.14}, {"between": "form C and form C", "atoms_move_by_Å": [1.75, 1.75], "saddle_above_the_lowest_form_eV": 0.14}, {"between": "form C and form C", "atoms_move_by_Å": [1.76, 1.75], "saddle_above_the_lowest_form_eV": 0.15}, {"between": "form C and form C", "atoms_move_by_Å": [1.76, 1.75], "saddle_above_the_lowest_form_eV": 0.15}, {"between": "form B and form B", "atoms_move_by_Å": [1.43, 1.09, 1.09], "saddle_above_the_lowest_form_eV": 0.18}, {"between": "form D and form D", "atoms_move_by_Å": [1.95, 1.24, 0.99], "saddle_above_the_lowest_form_eV": 0.19}, {"between": "form C and form D", "atoms_move_by_Å": [1.61, 1.24], "saddle_above_the_lowest_form_eV": 0.19}, {"between": "form C and form D", "atoms_move_by_Å": [1.92, 1.24], "saddle_above_the_lowest_form_eV": 0.19}, {"between": "form D and form D", "only_turns_in_place": true, "atoms_move_by_Å": [1.45, 0.98], "saddle_above_the_lowest_form_eV": 0.21}, {"between": "form C and form C", "length_Å": 1.41, "direction": "along a", "saddle_above_the_lowest_form_eV": 0.21}, {"between": "form C and form D", "atoms_move_by_Å": [0.99, 0.9], "saddle_above_the_lowest_form_eV": 0.21}], "energy_above_the_lowest_form_eV": {"form A": 0.0, "form B": 0.05, "form C": 0.11, "form D": 0.19}, "neighbours_of_the_atom_that_moves_farthest": {"at_the_limiting_saddle": "4 Cu at 2.27 to 2.53 Å and 2 Mg at 2.33 Å", "nearest_other_atom_there": "Mg at 2.75 Å"}, "by_the_learned_potential_alone": {"barrier_without_size_correction_eV": 0.19, "energies_along_the_limiting_hop_without_size_correction_eV": [0.01, 0.08, 0.17, 0.19, 0.15, 0.06, 0.02], "limiting_hop_bows_by_Å": 0.0}}, "ground_state": {"method": "r²SCAN", "program": "dft", "energy_above_hull_meV_per_atom": 77, "magnetic_order": "none"}, "notes_on_the_results": {"notes": ["As the potential relaxes it in this supercell, without DFT, the interstitial can rest in several forms. Form A is a pair of Cu atoms 2.24 Å apart, in place of one on a site of Cu1. Form B, which is 0.11 eV higher, is a pair of Cu atoms 2.24 Å apart, in place of one on a site of Cu2. Form C, which is 0.22 eV higher, is at (0.00, 0.27, 0.45), with 2 Zn at 2.25 to 2.51 Å, 4 Cu at 2.28 to 2.58 Å and 1 Mg at 2.49 Å (1 atom of Zn has moved 1.1 Å). Form D, which is 0.24 eV higher, is a pair of Cu atoms 2.22 Å apart, in place of one on a site of Cu3.", "The barrier isn't corrected for the strain between the defect and its periodic copies, which is often worth 0.1 eV. The potential's correction, from a cell of 180 atoms (13.0 Å), wasn't applied, since its energies shift there against each other by up to 0.24 eV, which is more than strain would explain, so the cell's size may matter more than usual. The potential's own barrier is about the same in both cells, at 0.19 and 0.22 eV.", "On the potential's interstitial and saddle, r²SCAN found forces of 0.03 eV/Å (rms). Relaxing them in r²SCAN moved atoms by up to 0.06 Å. That took 1 step for the interstitial and 1 step for the saddle.", "Of 40 candidate hops, the potential has a finished band for 28. The search dropped 8 of the 40 beforehand, for lying over about 5 eV halfway or for sliding to another resting place. With no correction for the cell's size, it has the limiting hop's top at 0.19 eV. The lowest hops that this calculation left to the potential are one from form D to form D, in which 3 atoms move, but not in step, by 1.68, 1.24 and 1.24 Å, with its top at 0.34 eV; one from form D to form D, in which 3 atoms move together, by 1.24, 0.99 and 0.99 Å, at 0.36 eV; one from form A to form A, in which 3 atoms move, but not in step, by 2.19, 1.12 and 1.12 Å, at 0.44 eV. Those with no finished band include one from form C to form C, of 1.66 Å along c, whose roughly relaxed middle lies at 0.44 eV.", "Joining hops into one network in all three directions takes 0.72 eV, by a calculation that rests partly on structures which only the potential relaxed.", "In the supercell the potential has 0.19 eV for the saddle that limits its own easiest path, and on the same structures, with no atom moved, a second potential, PET-OMat, has 0.12 eV."]}, "run_times": {"this_property": ["The learned potential PET-MAD, relaxations and nudged elastic bands for an interstitial's hops, then single points of the smaller cell in PET-OMat (91 atoms, at least 28 paths, minima and saddles relaxed again with 181 atoms): 61 min on 16 vCPUs (AMD EPYC).", "The learned potential PET-MAD, finite-difference Hessian to precondition DFT's steps, 16 runs (91 atoms): 64 s to 1.7 min each on 4 vCPUs, summing to 23 min.", "r²SCAN single point, 32 runs (91 atoms, 75 k-points): 2.6 to 11 min each on 16 vCPUs, summing to 3.1 h.", "Together these used 67 vCPU-hours."]}}